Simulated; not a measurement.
{"material": "amorphous SiO₂/largely crystalline HfO₂ with an oxide layer of 75% Ge and 25% Gd", "family": "dipole layers between amorphous silica and largely crystalline hafnia", "design": {"dopant": "Gd", "codopant": "Ge", "share": 75}, "added_cations_1e14_per_cm2": {"Gd": 1.81, "Ge": 5.44}, "method": "Learned potentials made this structure. NEP89 quenched the two films, and PET-MAD relaxed them, and then, with every mass set to 25 u, melted the middle of the stack at 5000 K, held it at 3200 K for 4.5 ps, cooled it to 1400 K in 9 ps and then to 100 K, and relaxed it. r²SCAN in VASP at 420 eV (PAW, Γ point, dipole correction) then relaxed it for up to 12 steps, towards 0.12 eV/Å. Atoms tagged 0 stayed where the potentials put them, and those tagged 2 moved as one body. A threshold shift is the vacuum step of a blank, which is the same stack with a layer of HfO₂, less this stack's. The learned potential is poor for open 4f shells, so it melted Y in place of Gd, and only the DFT relaxation tells the two apart. There Gd is trivalent, with its 4f electrons held in the core, so their levels are left out of the gap. Our DFT code has no PAW file of Eu, Gd or Yb with 4f in the core, so VASP calculated these cells. The undoped ones are our DFT code's.", "check_against_measurements": "This method missed its check: for six elements, differences between mean shifts were 0.32 V off, where 0.25 was allowed and predicting no change gives 0.44. That supports a large change's direction, and not its size. The other quantities are unchecked. Measured with Gd alone, in other stacks: about −0.35 V from a cap of unknown dose, though +0.11 V without the gate's silicon overlayer (Caraveo-Frescas et al., Applied Physics Letters, 2012). No measured shift was compared for Ge.", "limits": "There is no silicon channel, gate metal or fixed charge, and the layer was put at the interface by hand. The potentials have no explicit long-range electrostatics. PET-MAD's energies favour large dipoles more than r²SCAN's do, so it probably exaggerates differences between layers. The slab's free faces can set its gap. The melt's height is fixed by an assumed volume for each oxide, which the added thickness mostly repeats.", "note": "This is one small glass. Its step scatters from glass to glass by 0.6 to 1.2 V, depending on the layer, so only the mean of many is a prediction. A state's shares are of its weight inside VASP's PAW spheres, and another division would give other shares.", "zero_of_the_shifts": "The blank only adds HfO₂ to HfO₂, which should shift nothing, yet its vacuum step lies 0.26 ± 0.05 V from that of the stack with no layer, for an unknown cause. So the zero of these shifts is unsure by about that much, and those from the blank were mostly more negative than the measured ones. This layer's mean shift is negative from the blank and positive from the stack with no layer, so the calculation doesn't show which way it moves a threshold.", "threshold_shift_of_all_cells_V": {"mean": -0.176, "standard_error": 0.08, "cells": 125, "mean_from_the_stack_with_no_layer": 0.092}, "r2SCAN": {"vacuum_step_hafnia_less_silica_eV": -1.917, "slab_gap_eV": 3.914, "highest_filled_state_shares": {"O": 0.95, "Si": 0.01, "Hf": 0.0, "Ge": 0.01, "Gd": 0.04}, "lowest_empty_state_shares": {"O": 0.14, "Si": 0.0, "Hf": 0.86, "Ge": 0.0, "Gd": 0.0}, "threshold_shift_V": 1.183, "largest_force_left_eV_per_angstrom": 0.091, "dopants": {"Gd": {"effective_coordination_number": 5.17, "oxygen_bond_angstrom": 2.221, "share_of_its_oxygens_on_Si": 0.09, "share_of_its_oxygens_on_Hf": 0.82}, "Ge": {"effective_coordination_number": 3.96, "oxygen_bond_angstrom": 1.762, "share_of_its_oxygens_on_Si": 0.24, "share_of_its_oxygens_on_Hf": 0.57}}, "Si_O_Si_bridges": 45, "oxygens_on_one_Si": 6, "O_O_bonds": 0}, "structure_from_the_learned_potentials": {"cell_angstrom": [10.5, 10.5, 29.0], "elements": "O O Si O O O O O O O Si O O O Si Si O O Si Si O O Si Si O O Si O Si Si O Si Si Si Si Si O Si Si O Si O Si O O O O O Si O O O O O O Si O O O O O O O Si O O Si O O O O O O Hf Hf Hf O O O Hf O O O O O Hf O O O Hf Hf Hf O O O Hf O O O O O Hf O O O O O O O Hf O O O O Hf O Hf O O Hf Hf O O O Hf O O O O O Hf O Hf Hf Hf Hf O Hf O O O Hf O Hf Ge Ge O Ge O O Ge Gd O O O O O O Gd Ge O O O O Ge O O", "tags": "10100010110100101111011010000011100011111111101011110000100000100001011122112221211122111112122221211212212122121111121221112222222111121112222111111111111111111111111", "positions_angstrom": [[8.31, 8.682, 10.029], [10.096, 2.97, 6.087], [2.037, 9.911, 11.288], [10.276, 7.886, 8.21], [8.275, 9.634, 7.567], [0.673, 5.413, 7.329], [8.289, 4.658, 10.452], [6.567, 9.819, 5.422], [1.222, 6.551, 9.803], [1.682, 8.418, 11.797], [7.968, 6.648, 6.436], [7.054, 1.63, 17.335], [10.433, 0.871, 7.632], [6.603, 4.826, 8.428], [5.602, 6.577, 12.142], [10.237, 1.318, 6.077], [6.464, 6.392, 13.56], [9.417, 10.291, 11.614], [8.64, 1.175, 11.991], [0.943, 7.066, 11.313], [8.426, 7.992, 5.58], [4.293, 1.875, 11.073], [5.876, 1.494, 10.807], [3.906, 7.888, 7.986], [5.702, 8.104, 11.546], [9.047, 0.356, 5.453], [1.273, 0.52, 8.463], [5.052, 3.951, 6.607], [8.095, 9.594, 5.954], [8.754, 8.41, 8.519], [6.449, 2.87, 10.132], [4.909, 9.209, 10.648], [3.314, 2.503, 9.906], [2.573, 0.771, 5.923], [4.541, 2.48, 7.058], [5.128, 10.182, 6.087], [9.904, 7.452, 11.557], [1.846, 1.828, 13.406], [8.884, 8.731, 11.56], [8.056, 8.618, 12.908], [6.755, 4.474, 10.004], [5.806, 10.484, 10.125], [1.588, 4.292, 11.548], [2.855, 3.909, 10.591], [1.51, 5.797, 12.179], [2.347, 10.496, 7.358], [6.999, 1.205, 11.965], [4.578, 6.407, 7.837], [9.455, 3.615, 10.104], [0.311, 4.209, 10.625], [5.988, 5.492, 10.994], [8.955, 1.454, 13.563], [7.896, 7.128, 8.005], [5.435, 1.147, 6.769], [3.135, 2.264, 6.261], [9.962, 4.317, 7.05], [9.199, 2.205, 10.861], [4.354, 2.448, 8.664], [2.32, 7.533, 7.748], [6.473, 6.124, 6.079], [8.878, 5.3, 6.326], [1.109, 0.936, 5.242], [4.205, 8.408, 9.448], [0.96, 6.769, 8.223], [9.624, 3.639, 8.496], [4.681, 8.892, 6.973], [5.628, 5.337, 7.23], [1.954, 1.833, 9.262], [3.78, 10.468, 5.163], [1.651, 0.634, 12.306], [1.392, 3.241, 12.755], [1.298, 10.023, 9.786], [5.668, 5.647, 21.826], [6.923, 2.145, 23.407], [8.224, 3.82, 17.393], [5.965, 2.147, 19.697], [8.391, 5.649, 22.013], [5.669, 2.146, 21.825], [5.631, 0.396, 23.782], [3.029, 7.499, 18.619], [5.629, 7.402, 23.782], [7.266, 9.236, 18.033], [7.982, 7.268, 15.991], [9.539, 7.378, 20.073], [0.376, 3.898, 23.774], [9.507, 7.398, 22.3], [2.102, 9.377, 18.972], [6.892, 7.099, 19.306], [4.4, 4.912, 14.569], [4.671, 8.81, 15.865], [8.596, 0.343, 18.203], [6.925, 9.144, 23.407], [4.025, 5.622, 18.396], [3.143, 2.148, 22.022], [5.671, 9.143, 21.824], [9.505, 3.898, 22.299], [0.377, 0.397, 23.775], [4.634, 0.327, 20.124], [8.393, 9.147, 22.014], [4.491, 3.824, 20.224], [9.178, 5.517, 18.068], [4.255, 7.4, 22.312], [9.318, 3.263, 15.806], [8.072, 7.396, 23.83], [2.817, 3.898, 23.834], [4.51, 7.439, 20.204], [5.629, 3.9, 23.782], [1.558, 4.2, 19.4], [8.07, 3.898, 23.826], [1.668, 9.146, 23.407], [9.706, 4.001, 20.262], [0.375, 7.398, 23.775], [9.739, 9.048, 18.103], [7.189, 0.51, 19.778], [5.592, 5.58, 19.701], [10.011, 0.381, 20.024], [0.329, 2.385, 19.699], [0.419, 5.642, 21.818], [6.848, 3.962, 19.095], [1.669, 5.645, 23.406], [6.924, 5.648, 23.407], [1.231, 6.584, 17.681], [4.619, 8.921, 18.131], [4.643, 2.229, 18.255], [9.506, 0.398, 22.301], [3.141, 9.15, 22.022], [2.816, 0.398, 23.837], [3.141, 5.649, 22.02], [0.416, 2.146, 21.82], [8.072, 0.396, 23.829], [4.257, 0.398, 22.313], [3.938, 8.039, 14.241], [8.399, 7.478, 18.019], [0.409, 8.953, 19.766], [5.935, 9.146, 19.632], [4.257, 3.9, 22.31], [1.624, 7.187, 20.058], [3.22, 3.67, 18.376], [6.475, 9.984, 15.363], [0.418, 9.143, 21.82], [8.389, 2.147, 22.013], [1.67, 2.147, 23.406], [2.815, 7.398, 23.835], [0.246, 5.691, 19.564], [1.345, 7.327, 16.035], [5.955, 1.06, 16.025], [6.991, 4.759, 16.18], [9.758, 1.764, 15.104], [3.646, 9.894, 11.377], [4.024, 6.238, 12.364], [4.058, 3.252, 15.03], [8.628, 9.085, 14.869], [5.427, 7.044, 16.254], [0.04, 8.205, 15.414], [9.216, 0.424, 16.128], [1.956, 6.144, 14.879], [2.766, 8.276, 16.618], [9.382, 2.266, 18.324], [3.394, 0.397, 18.216], [3.461, 6.346, 14.015], [3.058, 3.444, 16.442], [1.958, 1.907, 18.687], [4.316, 0.377, 16.251], [5.671, 2.535, 15.152], [6.633, 6.213, 15.323], [3.36, 2.087, 13.912], [0.95, 1.526, 14.732]]}, "structure_after_r2SCAN": {"cell_angstrom": [10.5, 10.5, 29.0], "elements": "O O Si O O O O O O O Si O O O Si Si O O Si Si O O Si Si O O Si O Si Si O Si Si Si Si Si O Si Si O Si O Si O O O O O Si O O O O O O Si O O O O O O O Si O O Si O O O O O O Hf Hf Hf O O O Hf O O O O O Hf O O O Hf Hf Hf O O O Hf O O O O O Hf O O O O O O O Hf O O O O Hf O Hf O O Hf Hf O O O Hf O O O O O Hf O Hf Hf Hf Hf O Hf O O O Hf O Hf Ge Ge O Ge O O Ge Gd O O O O O O Gd Ge O O O O Ge O O", "tags": "10100010110100101111011010000011100011111111101011110000100000100001011122112221211122111112122221211212212122121111121221112222222111121112222111111111111111111111111", "positions_angstrom": [[8.302, 8.716, 10.014], [10.096, 2.97, 6.087], [1.98, 9.881, 11.27], [10.276, 7.886, 8.21], [8.275, 9.634, 7.567], [0.673, 5.413, 7.329], [8.263, 4.615, 10.466], [6.567, 9.819, 5.422], [1.209, 6.505, 9.8], [1.655, 8.38, 11.773], [7.968, 6.648, 6.436], [6.73, 1.505, 17.223], [10.433, 0.871, 7.632], [6.603, 4.826, 8.428], [5.507, 6.582, 12.049], [10.237, 1.318, 6.077], [6.336, 6.334, 13.464], [9.368, 10.242, 11.713], [8.594, 1.159, 11.95], [0.914, 7.035, 11.294], [8.426, 7.992, 5.58], [4.271, 1.881, 11.075], [5.838, 1.484, 10.77], [3.906, 7.888, 7.986], [5.644, 8.121, 11.502], [9.047, 0.356, 5.453], [1.273, 0.52, 8.463], [5.052, 3.951, 6.607], [8.095, 9.594, 5.954], [8.754, 8.41, 8.519], [6.421, 2.863, 10.123], [4.841, 9.23, 10.632], [3.302, 2.5, 9.901], [2.573, 0.771, 5.923], [4.541, 2.48, 7.058], [5.128, 10.182, 6.087], [9.874, 7.419, 11.521], [1.702, 1.746, 13.38], [8.841, 8.686, 11.546], [7.935, 8.496, 12.825], [6.733, 4.461, 9.993], [5.726, 10.491, 10.066], [1.541, 4.243, 11.557], [2.81, 3.887, 10.604], [1.478, 5.764, 12.192], [2.347, 10.496, 7.358], [6.959, 1.148, 11.909], [4.578, 6.407, 7.837], [9.424, 3.576, 10.091], [0.254, 4.184, 10.66], [5.954, 5.503, 10.929], [8.868, 1.594, 13.483], [7.896, 7.128, 8.005], [5.435, 1.147, 6.769], [3.135, 2.264, 6.261], [9.962, 4.317, 7.05], [9.167, 2.132, 10.78], [4.354, 2.448, 8.664], [2.32, 7.533, 7.748], [6.473, 6.124, 6.079], [8.878, 5.3, 6.326], [1.109, 0.936, 5.242], [4.122, 8.43, 9.448], [0.96, 6.769, 8.223], [9.624, 3.639, 8.496], [4.681, 8.892, 6.973], [5.628, 5.337, 7.23], [1.947, 1.823, 9.265], [3.78, 10.468, 5.163], [1.508, 0.58, 12.268], [1.327, 3.204, 12.768], [1.262, 10.004, 9.766], [5.276, 5.534, 21.622], [6.531, 2.031, 23.203], [7.919, 3.73, 17.292], [5.586, 2.026, 19.507], [8.0, 5.536, 21.808], [5.277, 2.032, 21.621], [5.239, 0.283, 23.578], [2.685, 7.392, 18.473], [5.238, 7.288, 23.578], [6.941, 9.124, 17.928], [7.856, 7.152, 15.886], [9.173, 7.278, 19.891], [-0.016, 3.784, 23.57], [9.116, 7.284, 22.096], [1.778, 9.256, 18.86], [6.511, 6.987, 19.176], [4.195, 4.781, 14.274], [4.452, 8.67, 15.758], [8.26, 0.239, 18.072], [6.533, 9.03, 23.203], [3.675, 5.522, 18.219], [2.752, 2.035, 21.817], [5.28, 9.029, 21.62], [9.114, 3.784, 22.095], [-0.015, 0.283, 23.57], [4.254, 0.225, 19.929], [8.001, 9.033, 21.809], [4.102, 3.718, 20.029], [8.827, 5.419, 17.961], [3.864, 7.287, 22.108], [9.163, 3.242, 15.801], [7.681, 7.282, 23.626], [2.426, 3.784, 23.63], [4.125, 7.323, 20.034], [5.238, 3.786, 23.578], [1.184, 4.094, 19.195], [7.679, 3.784, 23.622], [1.276, 9.033, 23.203], [9.354, 3.893, 20.084], [-0.016, 7.284, 23.57], [9.403, 8.931, 17.904], [6.814, 0.407, 19.631], [5.226, 5.468, 19.516], [9.652, 0.256, 19.837], [-0.017, 2.296, 19.519], [0.027, 5.528, 21.614], [6.466, 3.854, 18.934], [1.278, 5.532, 23.202], [6.533, 5.534, 23.203], [0.902, 6.505, 17.516], [4.306, 8.803, 17.97], [4.275, 2.118, 18.073], [9.114, 0.285, 22.097], [2.749, 9.036, 21.817], [2.425, 0.284, 23.632], [2.75, 5.536, 21.816], [0.024, 2.032, 21.615], [7.68, 0.282, 23.625], [3.865, 0.285, 22.109], [3.721, 7.884, 14.159], [8.046, 7.378, 17.932], [0.06, 8.834, 19.572], [5.574, 9.054, 19.472], [3.866, 3.786, 22.106], [1.248, 7.075, 19.888], [2.871, 3.571, 18.195], [6.274, 9.852, 15.24], [0.026, 9.029, 21.615], [7.997, 2.033, 21.809], [1.278, 2.033, 23.202], [2.424, 7.284, 23.631], [-0.101, 5.578, 19.389], [1.131, 7.203, 15.86], [5.716, 0.93, 15.846], [6.756, 4.651, 16.023], [9.604, 1.756, 15.065], [3.59, 9.914, 11.389], [3.921, 6.261, 12.179], [3.89, 3.175, 14.883], [8.49, 9.006, 14.795], [5.309, 6.966, 16.179], [-0.048, 8.167, 15.128], [8.991, 0.408, 16.045], [1.803, 5.963, 14.814], [2.524, 8.171, 16.496], [9.006, 2.155, 18.22], [2.998, 0.28, 17.945], [3.218, 6.221, 13.792], [2.847, 3.395, 16.262], [1.582, 1.832, 18.465], [4.083, 0.235, 16.044], [5.502, 2.449, 15.025], [6.493, 6.145, 15.202], [3.231, 1.916, 13.85], [0.795, 1.454, 14.707]]}, "run_times": ["melt and quench of 2 cells with the learned potential PET-MAD, 64 runs (167 atoms): 2,115 to 6,260 s each on 4 vCPUs (AMD EPYC, Intel Xeon).", "r²SCAN relaxation in VASP, 127 runs (167 atoms): 898 to 16,058 s each on 16 vCPUs (AMD EPYC, Intel Xeon).", "HSE06 single point in VASP, 4 runs (167 atoms): 1,691 to 2,529 s each on 16 vCPUs (AMD EPYC).", "r²SCAN relaxation in VASP, with no result as it passed its time limit: 24,004 s on 16 vCPUs (AMD EPYC)."]}